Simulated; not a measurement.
{"formula": "KFe2(HSeO3)(SeO3)3", "space_group": "P2", "property": "relaxed structure and formation energy", "method": {"name": "r²SCAN+U (U = 2.5 eV on Fe)", "program": "dft", "known_error": "On oxides and halides with a U in our tests, it missed measured formation enthalpies by 0.03 eV per atom and volumes by 1% on average. Its competing phases and elements may have used any of our builds. Put on one zero, their energies agreed within 0.13 meV per atom in nine of ten, but about one magnetic run in fifty ended in another state."}, "notes": ["A learned potential took the relaxation's first steps, and DFT finished it. No distortion of lower symmetry was looked for, except any that an order of spins or orbitals brings, so the crystal may be unstable against one.", "The hull is built from a list of measured and predicted phases of these elements, in the same method. Most of those were relaxed by a learned potential and then loosely by DFT, which in a few left the potential's cell as it was.", "The energies of the metals with a U, and of O₂, F₂ and Cl₂, each have a shift that is fitted to measured formation enthalpies.", "A label such as K1 counts that element's sites, in the structure's order.", "The formation energy is relative to bcc K, Fe's fitted energy, H₂ molecules, trigonal Se and O₂'s fitted energy.", "Our list of phases has no other structure of this formula, so none was compared.", "In our tests on oxides, the gap in r²SCAN with a U missed measured ones by 0.5 eV on average, and was about as often too wide as too narrow.", "r²SCAN+U can choose the wrong magnetic order, or give one to a crystal that really has none."], "structure": {"cell": {"a": 10.049, "b": 5.295, "c": 10.64, "beta": 97.21}, "sites": [["K", "1a", 0, -0.0059, 0], ["K", "1d", 0.5, 0.0812, 0.5], ["Fe", "2e", 0.2424, 0.0545, 0.7574], ["Fe", "2e", 0.2476, 0.5692, 0.2599], ["H", "2e", 0.4822, 0.3844, 0.7339], ["Se", "2e", 0.0978, 0.0783, 0.3554], ["Se", "2e", 0.2352, 0.5618, 0.5733], ["Se", "2e", 0.2731, 0.5498, 0.9379], ["Se", "2e", 0.4086, 0.0413, 0.1528], ["O", "2e", 0.0696, 0.1256, 0.6534], ["O", "2e", 0.0997, 0.777, 0.2986], ["O", "2e", 0.1443, 0.2468, 0.2304], ["O", "2e", 0.1793, 0.7512, 0.8379], ["O", "2e", 0.1944, 0.2707, 0.9028], ["O", "2e", 0.2116, 0.6351, 0.0744], ["O", "2e", 0.3047, 0.846, 0.6139], ["O", "2e", 0.3119, 0.4902, 0.4433], ["O", "2e", 0.3278, 0.3627, 0.6805], ["O", "2e", 0.3832, 0.8648, 0.2788], ["O", "2e", 0.4219, 0.3526, 0.2269], ["O", "2e", 0.4293, 0.0028, 0.8625]], "relaxed_in": "r²SCAN+U (U = 2.5 eV on Fe)", "before_relaxation": {"source": "a calculated one from the Materials Project", "space_group": "P2", "cell": {"a": 10.211, "b": 5.371, "c": 10.786, "beta": 96.77}, "sites": [["K", "1a", 0, 0, 0], ["K", "1d", 0.5, 0.0751, 0.5], ["Fe", "2e", 0.2444, 0.0562, 0.7576], ["Fe", "2e", 0.2462, 0.5676, 0.2595], ["H", "2e", 0.485, 0.3822, 0.7349], ["Se", "2e", 0.0949, 0.0789, 0.3552], ["Se", "2e", 0.2371, 0.5627, 0.5763], ["Se", "2e", 0.272, 0.5517, 0.9366], ["Se", "2e", 0.4078, 0.0369, 0.1523], ["O", "2e", 0.0731, 0.1247, 0.6526], ["O", "2e", 0.0988, 0.7769, 0.299], ["O", "2e", 0.1416, 0.2497, 0.23], ["O", "2e", 0.1779, 0.7543, 0.8373], ["O", "2e", 0.1943, 0.2706, 0.9019], ["O", "2e", 0.211, 0.6362, 0.0744], ["O", "2e", 0.3073, 0.8485, 0.6145], ["O", "2e", 0.3084, 0.4889, 0.4427], ["O", "2e", 0.3324, 0.3628, 0.682], ["O", "2e", 0.3822, 0.8574, 0.2777], ["O", "2e", 0.4193, 0.3494, 0.227], ["O", "2e", 0.4292, 0.0011, 0.8636]]}}, "values": {"formation_energy_eV_per_atom": -1.258, "energy_above_hull_meV_per_atom": 0, "band_gap_eV": 2.48, "gap_is_direct": true, "least_direct_gap_eV": 2.48, "density_g_per_cm3": 3.9, "volume_Å3_per_atom": 14.04, "magnetic_order": "ferrimagnetic", "kind_of_order_is_decided_in_this_method": true, "net_moment_μB_per_formula_unit": 0.0, "dimensions_of_bonding": 3, "is_polar": true, "nearest_neighbours_Å": {"H–O": 1.02, "Se–O": 1.67, "Fe–O": 1.93, "K–O": 2.73}, "neighbours": {"K1": "8 O at 2.75 to 3.00 Å [2 more O at 3.41 Å]", "K2": "10 O at 2.73 to 3.25 Å [2 more O at 3.67 Å]", "Fe1 and Fe2": "6 O at 1.93 to 2.16 Å [FeO₆ octahedron, uneven bonds, angles 83 to 97°]", "H": "1 O at 1.02 Å, facing 1 O at 1.59 Å (O–H···O 166°)", "Se1, Se2, Se3 and Se4": "3 O at 1.67 to 1.82 Å [SeO₃ trigonal pyramid]", "O1, O2 and O12": "1 Se at 1.67 to 1.71 Å and 1 Fe at 1.93 to 2.08 Å (Se–O–Fe 131 to 143°)", "O3, O4, O5, O6, O7, O8 and O10": "1 Se at 1.68 to 1.71 Å, 1 Fe at 1.96 to 2.07 Å (Se–O–Fe 121 to 139°) and 1 K at 2.73 to 3.00 Å", "O9": "1 H at 1.59 Å (bonded to another atom), 1 Se at 1.74 Å, 1 Fe at 2.06 Å (Se–O–Fe 122°) and 1 K at 3.12 Å", "O11": "1 H at 1.02 Å, 1 Se at 1.82 Å, 1 Fe at 2.16 Å (Se–O–Fe 122°) and 1 K at 3.25 Å"}, "shortest_distances_of_other_pairs_Å": {"K–Fe": 3.78}, "lowest_mixture_of_other_formulas": [{"formula": "KFe(SeO3)2", "space_group": "Pnma", "share_of_atoms": 0.5, "formation_energy_eV_per_atom": -1.384, "structure_is_from": "the Materials Project"}, {"formula": "Fe2(SeO3)3·H2O", "space_group": "P2_1/c", "share_of_atoms": 0.262, "formation_energy_eV_per_atom": -1.174, "structure_is_from": "the Materials Project"}, {"formula": "Fe2Se6O15", "space_group": "P2_1/c", "share_of_atoms": 0.177, "formation_energy_eV_per_atom": -1.042, "structure_is_from": "the Materials Project"}, {"formula": "Fe(HSeO3)(SeO3)·2H2O", "space_group": "P2_1", "share_of_atoms": 0.061, "formation_energy_eV_per_atom": -1.118, "structure_is_by_analogy": true}], "energy_above_that_mixture_meV_per_atom": -6}, "notes_on_the_results": {"notes": ["Through its 6 O, each Fe shares corners with 6 Se. Through its 3 O, each Se shares corners with 3 Fe. That count leaves out K.", "The relaxed crystal is itself among the listed phases, one from the Materials Project, and the Materials Project or the COD lists a sample in its space group.", "Its opposed Fe moments are equal, as in an antiferromagnet, and it counts as ferrimagnetic only because no symmetry relates their sites.", "Occupations of the d shells' natural orbitals, out of 1 for each spin, with U = 2.5 eV on Fe: Fe1, majority 1.00 × 2, 0.99 × 3 and minority 0.25, 0.23, 0.10, 0.09, 0.08; Fe2, majority 1.00 × 2, 0.99 × 3 and minority 0.24, 0.22, 0.10, 0.09 × 2.", "The band gap is direct, at the zone-boundary point k = (0.5, 0, 0). Both edges of the gap belong to the spin of the positive moments. Here k is in the reciprocal axes of the conventional cell."]}, "run_times": {"relaxation_and_ground_state": ["The learned potential PET-OMat, first guess at the structure, which DFT may not use (40 atoms): 22 s on 4 vCPUs (AMD EPYC).", "r²SCAN+U single point, 46 runs (spin-polarised): from 14 s (40 atoms, 18 k-points, light settings) to 1.9 min (80 atoms, 45 k-points) on 16 vCPUs, summing to 28 min.", "r²SCAN+U single point (40 atoms, 18 k-points, light settings): 36 s on 4 vCPUs (AMD EPYC).", "r²SCAN+U relaxation (40 atoms, 18 k-points, spin-polarised, 8 steps): 56 s on 16 vCPUs (AMD EPYC).", "r²SCAN+U single point with band energies, 2 runs (40 atoms, 90 k-points, spin-polarised): 98 s (bands at 31 k-points) and 2.2 min (bands at 69 k-points) on 16 vCPUs (AMD EPYC).", "Together these used 8.7 vCPU-hours."]}}